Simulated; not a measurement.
{"formula": "KSbSeS", "space_group": "P-1", "property": "effective masses", "method": {"name": "r²SCAN+rVV10 without spin–orbit coupling or phonons, as the bare bands' conductivity masses, averaged over each edge's carriers at 300 K", "program": "The DFT code and BoltzTraP2 26.3.1", "known_error": "In our tests against HSE06 with spin–orbit coupling, r²SCAN's mean masses were 8% off for the electrons of 12 semiconductors and 13% off for the holes of nine, which were mostly too light."}, "notes": ["A carrier's mass is the harmonic mean over directions.", "The distance to the next band is the least at one k-point, among the states within 0.1 eV of the edge.", "Spin–orbit coupling on its heavy atoms can change the masses markedly.", "Coordinates of k are in the reciprocal axes of the conventional cell.", "The remaining notes are on the crystal's structure and ground state.", "The gap in r²SCAN+rVV10 is typically 20 to 30% too narrow, by our tests."], "values": {"electron_mass_mₑ": 0.4, "electron_masses_by_direction_mₑ": {"at 7° from a": 0.15, "at 18° from b": 1.3, "at 19° from the normal to the ab plane": 5.2}, "electron_density_of_states_mass_mₑ": 1.4, "effective_density_of_conduction_states_at_300_K_per_cm3": 4.1e+19, "conduction_bottom_at": "near k = (0.48, 0.47, −0.66)", "distance_to_the_next_conduction_band_eV": 0.13, "hole_mass_mₑ": 1.0, "hole_masses_by_direction_mₑ": {"at 15° from a": 0.6, "at 18° from b": 1.3, "at 19° from the normal to the ab plane": 2.2}, "hole_density_of_states_mass_mₑ": 1.1, "effective_density_of_valence_states_at_300_K_per_cm3": 2.9e+19, "valence_top_at": "zone-boundary point k = (0.5, −0.5, 0)", "distance_to_the_next_valence_band_eV": 0.37}, "structure": {"cell": {"a": 6.284, "b": 6.502, "c": 7.036, "alpha": 113.87, "beta": 109.34, "gamma": 91.69}, "sites": [["K", "2i", 0.1473, 0.3618, 0.257], ["Sb", "2i", 0.4114, 0.0974, 0.7657], ["Se", "2i", 0.1994, 0.8737, 0.2813], ["S", "2i", 0.3668, 0.7281, 0.7743]], "relaxed_in": "r²SCAN+rVV10", "starting_structure": "a calculated one, made by putting other elements into a structure from the Materials Project or the Crystallography Open Database and relaxing it with the learned potential PET-OMat"}, "ground_state": {"method": "r²SCAN+rVV10", "program": "dft", "energy_above_hull_meV_per_atom": 3, "magnetic_order": "none"}, "run_times": {"this_property": ["r²SCAN+rVV10 single point with band energies, 5 runs (8 atoms, 45 k-points): from 12 s (bands at 254 k-points) to 19 s (bands at 122 k-points) on 16 vCPUs (Intel Xeon), summing to 76 s.", "r²SCAN+rVV10 single point with band energies (8 atoms, 45 k-points, bands at 1 k-point): 15 s on 4 vCPUs (Intel Xeon).", "BoltzTraP2, band interpolation and Boltzmann transport (8 atoms, 4 bands, 618 irreducible k-points): 9 s on 4 vCPUs (Intel Xeon).", "Together these used 22 vCPU-minutes."]}}